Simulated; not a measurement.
{"formula": "Rb2AsF5", "space_group": "Cmcm", "property": "band gap", "method": {"name": "HSE06, without phonons or spin–orbit coupling, but for the values that name the coupling", "program": "dft"}, "notes": ["HSE06's band edges were sought on its k-mesh, at points where the ground state's bands lie at or near their edges, and where its own levels pointed to a narrower gap. So a place that symmetry doesn't fix is usually taken from those bands, and is only rough.", "Coordinates of k are in the reciprocal axes of the conventional cell."], "values": {"band_gap_eV": 6.63, "gap_type": "indirect", "valence_top_at": "near k = (0.34, 0, 0)", "conduction_bottom_at": "near k = (0, 1, 0.27)", "least_direct_gap_eV": 6.74, "least_direct_gap_at": "near k = (0, 1, 0.27)", "band_gap_with_spin_orbit_eV": 6.62}, "structure": {"cell": {"a": 6.168, "b": 13.564, "c": 6.722}, "sites": [["Rb", "4c", 0, 0.0479, 0.25], ["Rb", "4c", 0, 0.7387, 0.25], ["As", "4c", 0, 0.4024, 0.25], ["F", "4c", 0, 0.2705, 0.25], ["F", "16h", 0.2273, 0.3839, 0.0477]], "relaxed_in": "r²SCAN", "starting_structure": "a calculated one, made by putting other elements into a structure from the Materials Project or the Crystallography Open Database and relaxing it with the learned potential PET-OMat"}, "ground_state": {"method": "r²SCAN", "program": "dft", "energy_above_hull_meV_per_atom": 0, "band_gap_eV": 5.69, "magnetic_order": "none"}, "notes_on_the_results": {"notes": ["The gap with spin–orbit coupling is HSE06's, less the 0.01 eV that the coupling takes from the gap in r²SCAN on this structure."], "on_the_method": {"known_error": "In our tests on 19 halides to which it gave over 6 eV, HSE06 was 2 eV narrower than the measured gap on average."}}, "run_times": {"this_property": ["HSE06 single point with band energies (16 atoms, 3×3×3 k-mesh, bands at 7 k-points): 16 s on 16 vCPUs (Intel Xeon).", "r²SCAN+SOC single point with band energies (16 atoms, 36 k-points, with a search for the band edges over many further k-points): 14 s on 16 vCPUs (Intel Xeon).", "Together these used 8.0 vCPU-minutes.", "Of these, the runs added for a study of the band edges with spin–orbit coupling (methods run: r²SCAN+SOC) used 3.7 vCPU-minutes.", "A calculation may also rest on runs that weren't added for it."]}}